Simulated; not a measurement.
{"formula": "CsNa5Se3", "space_group": "Cmcm", "property": "spin–orbit splittings at the band edges", "method": {"name": "r²SCAN with spin–orbit coupling", "program": "dft", "known_error": "In our tests on 11 semiconductors with no atom heavier than tellurium, r²SCAN's split-off energies were typically 5% under the measured ones (in Carrier and Wei, arXiv:cond-mat/0403409), while its gaps are usually too narrow, and its spin splittings have had only one test against measurement (Sakano et al., arXiv:1205.3005)."}, "notes": ["The bands, and so the gap, were made self-consistent with spin–orbit coupling, with no atom moved.", "The crystal has an inversion, which with time reversal keeps every level twofold, so no band's spins are split.", "The remaining notes are on the crystal's structure and ground state.", "The gap in r²SCAN+rVV10 is typically 20 to 30% too narrow, by our tests."], "structure": {"cell": {"a": 4.668, "b": 15.512, "c": 13.632}, "sites": [["Cs", "4c", 0, 0.1758, 0.25], ["Na", "4a", 0, 0, 0], ["Na", "8f", 0, 0.1934, 0.5647], ["Na", "8f", 0, 0.4582, 0.1413], ["Se", "4c", 0, 0.9076, 0.25], ["Se", "8f", 0, 0.3752, 0.545]], "relaxed_in": "r²SCAN+rVV10", "starting_structure": "a calculated one from the Alexandria database"}, "values": {"r²SCAN_gap_without_the_coupling_eV": 2.62, "r²SCAN_gap_with_the_coupling_eV": 2.54, "valence_top_at": "Γ", "conduction_bottom_at": "Γ", "valence_spin_splitting_meV": 0, "valence_spin_splitting_coefficient_α_eV_Å": 0, "conduction_spin_splitting_meV": 0, "conduction_spin_splitting_coefficient_α_eV_Å": 0}, "ground_state": {"method": "r²SCAN+rVV10", "program": "dft", "energy_above_hull_meV_per_atom": 38, "magnetic_order": "none"}, "notes_on_the_results": {"notes": ["Without the coupling, neither edge is a threefold level that lies clear of the other bands, so no split-off energy is given."]}, "run_times": {"this_property": ["r²SCAN single point, 2 runs (18 atoms): 25 s (24 k-points) and 60 s (96 k-points) on 4 vCPUs (Intel Xeon).", "r²SCAN single point with band energies, 2 runs (18 atoms, 24 k-points): 6 s (bands at 44 k-points) and 10 s (bands at 22 k-points) on 16 vCPUs.", "r²SCAN+SOC single point with band energies (18 atoms, 24 k-points, with a search for the band edges over many further k-points): 10 s on 16 vCPUs (AMD EPYC).", "Together these used 13 vCPU-minutes."]}}